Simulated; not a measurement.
{"formula": "CdV2O6", "space_group": "C2/m", "property": "point defect", "of": {"defect": "interstitial H"}, "method": {"name": "r²SCAN supercell at one k-point, searched from several starting structures in PBEsol, corrected for its size, and set against HSE06's band edges", "program": "VASP 6.6.1, with our DFT code for the band edges and the permittivity, our DFT code for the search for higher spins, and pydefect 0.10.1 for the correction"}, "notes": ["Charges from +1 to −1 were calculated, in a supercell of 72 atoms whose images lie 9.9 Å apart. There, at one mean-value k-point, away from Γ, VASP relaxed eleven defect structures with PBEsol, and then, with r²SCAN, the best at each charge that the defect held. A relaxation stops, often at its first step in the second functional, once it is predicted to gain under 4 meV more in the first or 8 meV in the second, and that gain is counted. One that runs out of steps may have up to 50 meV left. The size correction (after Kumagai and Oba) uses a static permittivity of 9 to 27 by axis.", "Only its likeliest places were calculated, so a lower one may have been missed. Only the nearest neighbours are listed, so longer bonds may be left out. In such a compound of V, HSE06's gap may be too wide as well as too narrow, and the levels' depths err with it. The edges' error also passes into the formation energies of charged states, and of those with a shallow or localised carrier.", "The remaining notes are on the crystal's structure and ground state.", "In our tests on thirteen oxides of pentavalent V, the gap in r²SCAN was from 13% narrower than the measured one to 30% wider, and more often wider."], "caution": "Some of these results are doubtful; see the notes after them.", "values": {"host_band_gap_eV": 3.69, "stable_charges": null, "transition_levels": [{"charges": "+1/0", "above_valence_band_eV": 2.44, "below_conduction_band_eV": 1.25}], "formation_energy_with_fermi_level_at_valence_band_top_eV": {"+1": -2.16, "0": 0.28}, "formation_energy_with_fermi_level_in_mid_gap_eV": -0.31, "growth_for_these_energies": {"favours_the_defect": "most", "chemical_potentials_from_elements_at_0_K_eV": {"H": -0.72}, "in_equilibrium_with": ["solid Cd₂V₂O₇ from the Materials Project", "solid H₂O from the Materials Project", "solid V₆O₁₃ from the Materials Project"]}, "unpaired_electrons": {"+1": 0, "0": 1}, "capture_of_a_carrier": {"charge_before": 0, "captures": "hole", "zero_phonon_line_eV": 2.44, "relaxation_energy_eV": 0.76, "mean_phonon_energy_meV": null, "huang_rhys_factor": null, "classical_barrier_to_nonradiative_capture_eV": null, "emission_peak_if_radiative_eV": 1.68, "emission_width_at_300_K_eV": 0.6}}, "structure": {"cell": {"a": 9.403, "b": 3.538, "c": 6.979, "beta": 112.48}, "sites": [["Cd", "2a", 0, 0, 0], ["V", "4i", 0.1863, 0, 0.6398], ["O", "4i", 0.0298, 0, 0.6976], ["O", "4i", 0.3051, 0, 0.4361], ["O", "4i", 0.3338, 0, 0.8706]], "relaxed_in": "r²SCAN", "starting_structure": "a measured one from the Crystallography Open Database"}, "ground_state": {"method": "r²SCAN", "program": "our DFT code", "energy_above_hull_meV_per_atom": 0, "magnetic_order": "none"}, "notes_on_the_results": {"notes": ["Aligned by the mean electrostatic potential, HSE06's valence-band top lies 0.65 eV below r²SCAN's, and its conduction-band bottom 0.52 eV above r²SCAN's, whose gap is 2.52 eV with the supercell's settings. Unless it is said below, a deep level stays put while those edges move, so its depth changes by that edge's shift.", "At a charge of +1, it has 1 O at 0.97 Å. At a charge of 0, with one unpaired electron and 77% of the atoms' spin on one V, it has 1 O at 0.99 Å.", "Where a closed shell's last filled and first empty orbitals lay close in energy and were at least partly localised, our DFT code relaxed it in r²SCAN both without spin and as a triplet. For the charge of −1, where they lay 0.03 eV apart, the triplet puts an electron into the conduction band, and so isn't counted as a state of the defect; its total energy is 0.62 eV lower than the closed shell's. With the true, wider gap the defect might hold such a triplet, so the spin at −1 is unsure in r²SCAN. No state with opposed spins and no net moment was sought.", "For the charge of −1 the higher spin is passed over only for how its spread carriers are counted. With the true, wider gap the defect might hold them otherwise than in r²SCAN, and that spin might then be the lower. So the energy at a charge of −1 turns on that, and isn't settled. That leaves the list of stable charges unsettled.", "At a charge of 0 the defect can capture a hole from the valence-band top, which frees 2.44 eV. The atoms then rearrange, by 6.0 amu^½ Å in mass-weighted distance, and give 0.76 eV to phonons, so the emission peaks at 1.68 eV. Of that relaxation, 0.24 eV is the correction for the cell's size, mostly for the ions' polarisation beyond it. The motion and its forces are only those within the cell. An atom moves by 1.5 Å or more, so that distance is too long if a like site lies nearer. By the forces that set off that motion, the phonons' mean energy is 79 meV, and so the Huang–Rhys factor is 9.6. That makes the band 0.57 eV wide at half its height in the cold, and 0.60 eV at 300 K. The two states' parabolas cross 0.94 eV up, which is the classical barrier to capture without light. Any error in HSE06's gap passes into these energies. One pair of parabolas doesn't describe so long a move, so the phonons' energy, the Huang–Rhys factor and the barrier can't be trusted. In our tests in GaN, this method's emission peaks were 0.15 to 0.9 eV too low.", "This method gives each carrier all of its band edge's move from r²SCAN to HSE06, or none of it, though a carrier may really take a part. Carriers in a wide orbital are given all of it, which raises the calculated state by 1.0 eV at a charge of −1, and may be too much. So the energy at a charge of −1 turns on that, and isn't settled.", "These numbers aren't settled, and are only for information. The charges that came out stable are +1 and 0. With the Fermi level at the valence-band top, the formation energy came out at 4.96 eV at a charge of −1.", "H₂ and O₂ are taken as no richer than at 1000 K and 1 bar, and all else is at 0 K. Steam and hydrogen's other gaseous compounds are counted only as solids at 0 K, so in a crystal that hydrogen reduces easily the true formation energy is higher. With the Fermi level less than 2.16 eV above the valence-band top its energy is below zero, so it would form until it had pushed the Fermi level back.", "Another form of this crystal is 1 meV per atom lower, so this one may be unstable to a distortion that this supercell can't hold."], "on_the_method": {"known_error": "This sort of defect wasn't checked systematically, but donors' levels deeper than 0.1 eV were 0.4 eV from measured ones on average, and anion vacancies' 0.6 eV; formation energies were 0.5 eV off for Schottky and Frenkel pairs, nearly all in halides, and a like calculation of neutral oxygen vacancies was 0.8 eV off."}}, "run_times": {"this_property": ["Our DFT code, r²SCAN single point (9 atoms, 100 k-points): 6 s on 4 vCPUs (Intel Xeon 6975P-C).", "Our DFT code, HSE06 single point with band energies (9 atoms, 100 k-points, bands at 6 k-points): 36 s on 16 vCPUs (AMD EPYC).", "Our DFT code, r²SCAN single point with band energies (9 atoms, 225 k-points, bands at 4 k-points): 15 s on 4 vCPUs (Intel Xeon Platinum 8259CL).", "Our DFT code, r²SCAN DFPT Γ-point phonons, permittivity and Born charges with their ground state (9 atoms, 144 k-points, further k-points of its own for the field's response): 14 s on 16 vCPUs (AMD EPYC).", "pydefect, finite-size charge corrections, 14 runs: 2 to 3 s each on 4 vCPUs, summing to 29 s.", "Our DFT code, r²SCAN relaxation of a supercell's atoms, to compare its spins, 2 runs (73 atoms, 1 k-point): 4.2 min (4 steps) and 12 min (spin-polarised, 5 steps) on 4 vCPUs (Intel Xeon).", "Its runs, timed or not, include those on the perfect crystal, and any on an element, but not those behind its hull of competing phases."]}}